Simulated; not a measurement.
{"property": "binding of a point defect to a dislocation", "host": "Si", "host_structure": "diamond-cubic", "dislocation": "Frank partial of interstitial type", "burgers_vector": "1/3⟨111⟩, 3.14 Å long", "line": "⟨110⟩", "fault_plane": "{111}", "form": "5/7 ring, with every atom fourfold (rings as seen along the line)", "defect": "interstitial Mg", "series": ["Interstitials at the Frank partial of interstitial type in Si, by defect", "Interstitial Mg at the dislocations of Si, by dislocation", "Interstitial Mg at the Frank partial of interstitial type in diamond-cubic elements, by host"], "definition": "The defect's energy in the perfect crystal less that at its best place found at the core, each over the same cell without it, so that a positive value means attraction. The defect is defined by the atoms added and removed, and may take any shape. The main value has the Fermi level at the middle of each method's own gap, and on each side the charge that HSE06 makes stable there, among those found. The cores' own bands keep their filling.", "cell": "A periodic cell of 624 atoms, 15.4 Å long along the line, has two straight dislocations of opposite sign, joined by a ribbon of extrinsic stacking fault. Each lies 19 Å from the nearest other, and the cell was strained to cancel its mean stress, except along the line. One dislocation takes the defect.", "method": "Plane-wave PAW DFT in our DFT code, at 0 K, with no vibrations or spin–orbit coupling. Every run has a cutoff of 330 eV (the middle of its fade, and below the program's default for many elements) and Gaussian smearing of 0.01 eV. r²SCAN relaxed the structures, at its own lattice. The values in HSE06 and a dielectric-dependent r²SCAN hybrid (8.5% exact exchange, which is 1/ε∞ in r²SCAN) are single points on those. Each supercell's energy follows our DFT code's search for lower electronic states, magnetic ones included. The reference is a perfect supercell of 576 atoms with the same length along the line. Forces are under 0.02 eV/Å, at the k-point (¼, ¼, ¼). Charged cells have Kumagai and Oba's correction, with r²SCAN's static permittivity (a mean of 11.7), and the two cells are aligned by the potential at the atoms farthest from the cores. A charge counts only where our own test finds its carriers bound to the defect, and not spread through the cell or along a core. A carrier that only a hybrid's own relaxation would trap is missed.", "search": "At the core the learned potential PET-MAD made 96 relaxations, from unlike hollows and other places and from random leaps. At each charge of the main search another learned potential relaxed 76 starts. In 144 more in all, the interstitial had changed places with a near atom. DFT relaxed 15 structures: the lowest of those, and at other charges its own lowest. The perfect crystal was searched likewise, with 3 in DFT.", "known_errors": "This kind of calculation missed its small check against measurements. In Si, r²SCAN binds neutral O 44% and neutral B 90% more strongly than measured, and neutral Au 53% more weakly, though measurements average over sites. A weaker check of sites, mostly against images of nitride alloys, passed with 9 of 10: in eight cases in GaN, AlN and diamond (four from one experiment) r²SCAN puts the solute on the observed side of the core, as its size alone would, and in GaN it picks the dislocation that gathers more Al, but not the one that gathers more Mg. Binding energies in other hosts, and the charge levels, are unchecked. In 15 repeats, a cell with 1.8 times the atoms changed r²SCAN's binding by 0.025 eV (3%) on average, and by up to 0.08 eV (20%) for a charged dopant in GaAs. In 5, a longer line changed it by 0.016 eV (1%) on average. In 29 random cases, two searches from different seeds, one twice as wide and neither with exchanges of atoms, gave main values within 0.05 eV in 25. For a vacancy and an interstitial in SiC they differed by 0.6 and 0.7 eV (19 and 66%). In 6 cases the energy at some charge differed by over 0.1 eV, so the other charges and the levels are less sure. On 67 bindings in 14 semiconductors, r²SCAN in VASP differed by 0.024 eV (2%) on average, and at most by 0.18 eV (43%), for Cu in InP. That leaves out five in which VASP ended in another spin state, and those in which it gave no value. In 58 tests of r²SCAN, PBEsol and RPBE on small cells, these settings gave forces within 0.5% of those at 600 eV with the default cores.", "charge": {"at_the_core": 0, "in_the_perfect_crystal": 2}, "binding_energy_eV": {"r²SCAN": 0.86, "HSE06": 0.78, "dielectric-dependent r²SCAN hybrid": 0.82}, "agreement": "All find attraction. They span 0.08 eV, or 10% of their mean size.", "by_charge": {"+2": {"r²SCAN at the core": "10 Si at 2.59–3.14 Å, 0.0 μB", "r²SCAN in the perfect crystal": "10 Si at 2.50–2.78 Å, 0.0 μB", "binding_eV": {"r²SCAN": 0.75, "HSE06": 0.74}}, "+1": {"r²SCAN at the core": "10 Si at 2.55–3.05 Å, 1.0 μB", "r²SCAN in the perfect crystal": "10 Si at 2.50–2.78 Å, 0.9 μB", "binding_eV": {"r²SCAN": 0.92, "HSE06": 0.92}}, "0": {"r²SCAN at the core": "6 Si at 2.55–2.97 Å, 0.0 μB", "r²SCAN in the perfect crystal": "leaves electrons in a band"}, "−2": {"r²SCAN at the core": "leaves electrons in a band", "r²SCAN in the perfect crystal": "not calculated"}}, "charge_levels": {"about": "Transitions between the charges that count, in eV above the perfect crystal's valence edge, so with no shallow, hydrogen-like ones. HSE06 has only the charges that r²SCAN makes stable, or nearly so, in or near its gap, at the core or in the crystal. The core's are given only within the window in which the clean core stays neutral, as judged by the clean array's bands and by opening a bond to trap two carriers.", "r²SCAN": {"crystal's_gap": 0.77, "in_the_perfect_crystal": {"+2/+1": 0.58}, "window": [0.16, 0.42], "at_the_core": {"+2/0": 0.33}, "binding_eV_with_the_Fermi_level_at_the_window's_ends": [0.75, 0.92]}, "HSE06": {"crystal's_gap": 1.15, "in_the_perfect_crystal": {"+2/+1": 0.92}, "window": [0.19, 0.8], "at_the_core": {"+2/0": 0.56}, "binding_eV_with_the_Fermi_level_at_the_window's_ends": [0.74, 1.23]}}, "by_place": {"about": "r²SCAN's binding at each unlike place that it relaxed, with the charge +2 there and in the perfect crystal.", "columns": ["x from the core's middle (Å)", "y", "the clean site's volume (% over the crystal's)", "nearest atoms", "binding (eV)"], "rows": [[0.3, -2.5, 1.1, "10 Si at 2.59–3.14 Å", 0.75], [-1.6, 1.4, 4.2, "10 Si at 2.56–3.05 Å", 0.62], [3.9, -3.4, -2.7, "12 Si at 2.58–2.98 Å", 0.61], [-4.0, 0.7, 5.3, "10 Si at 2.52–3.04 Å", 0.35]]}, "structures_in_r²SCAN": {"about": "Of the main states. Atoms are given in Å from the guest, with z along the line, and at the core y normal to {111}. The crystal's nearest neighbours are 2.36 Å apart. An interstitial's clean site is the six nearest atoms of the clean cell. A Löwdin charge depends on its basis, and suits only a comparison of the two places.", "clean_core": {"period_ang": 3.85, "in_7.70_ang_of_line": {"rings_of_3_4_5_or_7_atoms": {"5": 4, "7": 6}, "atoms_without_their_four_usual_neighbours": {}}, "shortest_and_longest_bonds_ang": {"Si–Si": [2.26, 2.54]}, "least_and_greatest_bond_angle_deg": [86, 133]}, "at_the_core": {"ang_from_the_core's_middle": 3.1, "side": "away from the extra half-plane (stretched)", "clean_site's_Voronoi_volume_percent_over_the_crystal's": 4.2, "electron's_potential_energy_at_the_clean_site_over_the_far_atoms'_eV": -0.26, "nearest_atoms": "6 Si at 2.55–2.97 Å", "host_atoms_that_moved_over_0.3_bonds": 2, "Lowdin_charge_e": 1.41, "moment_added_to_the_cell_muB": 0.0, "atoms": ["Mg 0.00 0.00 0.00", "Si -2.15 -0.86 1.06", "Si 1.79 0.69 1.85", "Si 1.66 -1.47 -1.58", "Si 0.04 -0.05 -2.78", "Si 2.87 -0.49 0.16", "Si 0.47 2.71 1.12", "Si -3.33 -0.01 -0.82", "Si -0.85 3.26 -0.89", "Si -2.22 -0.81 -2.74", "Si 0.27 2.51 -2.85", "Si 1.37 -0.99 3.47", "Si 1.23 -3.71 -0.97", "Si -2.15 -3.25 1.02", "Si -3.15 2.39 -0.88", "Si 3.67 1.07 -1.38"]}, "in_the_perfect_crystal": {"nearest_atoms": "10 Si at 2.50–2.78 Å", "host_atoms_that_moved_over_0.3_bonds": 0, "Lowdin_charge_e": 1.61, "moment_added_to_the_cell_muB": 0.0, "charge_correction_eV": 0.27, "atoms": ["Mg 0.00 0.00 0.00", "Si 1.18 -0.84 2.04", "Si 1.18 -0.84 -2.04", "Si 0.00 2.50 0.00", "Si -2.36 -0.84 0.00", "Si -2.27 1.60 0.00", "Si -1.13 -1.61 1.96", "Si 1.14 1.60 1.96", "Si 1.14 1.60 -1.96", "Si -1.13 -1.61 -1.96", "Si 2.27 -1.61 0.00"]}}, "run_times": ["r²SCAN relaxation of the host alone in the dipole's cell, with a search for lower electronic states, in our DFT code (624 atoms): 403 s on 32 vCPUs (AMD EPYC).", "a search of a defect's sites and shapes, with the learned potential PET-MAD, 2 runs (576 to 624 atoms): 286 to 344 s each on 16 vCPUs (AMD EPYC, Intel Xeon).", "r²SCAN relaxation of the defect in the dipole's cell, with a search for lower electronic states, in our DFT code, 15 runs (625 atoms): 475 to 3,297 s each on 32 vCPUs (AMD EPYC, Intel Xeon).", "relaxations with a learned potential, and not DFT, 12 runs (577 to 625 atoms): 4 to 18 s each on one shared H100.", "r²SCAN relaxation of the host after the guest has left, in the dipole's cell, with a search for lower electronic states, in our DFT code (624 atoms): 1,487 s on 32 vCPUs (Intel Xeon).", "r²SCAN relaxation of the host after the guest has left, in the dipole's cell, with a search for lower electronic states, in our DFT code (624 atoms): 34 s on one H100.", "HSE06 single point of the defect in the dipole's cell, with a search for lower electronic states, in our DFT code, 3 runs (625 atoms): 54 to 64 s each on one H100.", "HSE06 single point of the host alone in the dipole's cell, with a search for lower electronic states, in our DFT code (624 atoms): 51 s on one H200.", "r²SCAN relaxation of carriers that the clean core traps, in the dipole's cell, with a search for lower electronic states, in our DFT code, 2 runs (624 atoms): 420 to 443 s each on 32 vCPUs (AMD EPYC).", "dielectric-dependent r²SCAN hybrid single point of the defect in the dipole's cell, with a search for lower electronic states, in our DFT code (625 atoms): 79 s on one H100.", "dielectric-dependent r²SCAN hybrid single point of the host alone in the dipole's cell, with a search for lower electronic states, in our DFT code (624 atoms): 70 s on one H100.", "r²SCAN relaxation of the host alone in the perfect supercell, with a search for lower electronic states, in our DFT code (576 atoms): 321 s on 32 vCPUs (AMD EPYC).", "r²SCAN relaxation of the defect in the perfect supercell, with a search for lower electronic states, in our DFT code, 3 runs (577 atoms): 1,084 to 1,116 s each on 32 vCPUs (Intel Xeon).", "HSE06 single point of the defect in the perfect supercell, with a search for lower electronic states, in our DFT code, 2 runs (577 atoms): 45 to 48 s each on one H200.", "HSE06 single point of the host alone in the perfect supercell, with a search for lower electronic states, in our DFT code (576 atoms): 47 s on one H100.", "dielectric-dependent r²SCAN hybrid single point of the defect in the perfect supercell, with a search for lower electronic states, in our DFT code (577 atoms): 62 s on one H200.", "dielectric-dependent r²SCAN hybrid single point of the host alone in the perfect supercell, with a search for lower electronic states, in our DFT code (576 atoms): 56 s on one H200."]}